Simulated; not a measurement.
{"fragment": "Hf(HI)NI", "formula": "HfHNI2", "face": "HfN(100)", "about": "Part of a network of reactions for the thermal atomic layer deposition of HfN on itself. The slab was cut from the crystal at rev-vdW-DF2's lattice (a = 4.529 Å), and is 6.9 Å thick, with its lowest 50% of atoms held and Hf and N outermost. In rev-vdW-DF2 it had the lowest surface energy of 6 endings with the film's own formula, of 6 low-index faces that aren't polar, each in its smallest cell. In rev-vdW-DF2's tests of this slab with Cl, CO and an adatom, a finer k-mesh than the energies' moved an energy of adsorption by up to 0.02 eV (1.1%), a wider cell (where the site was the same) by 0.01 eV (0.6%), and more held layers by 0.07 eV (3.0%), where the percentages are of those energies' mean size. Its low work function can bring the program's warning of density in the vacuum, but 7.5 Å more vacuum moved the energies of NH₃, NH₂ and Br by at most 0.001 eV (0.1% of their binding). Vibrations are taken on a rigid slab, so by the reduced mass the stretch of a bond to one of its N, other than H's, can be a quarter or more too low.", "method": "Plane-wave PAW DFT. rev-vdW-DF2 made the structures and vibrations, from starts that learned potentials proposed, and r²SCAN+rVV10, optB88-vdW and RPBE are single points on those structures. optB88-vdW is close kin to rev-vdW-DF2, so their agreement shows little, and RPBE has no dispersion, so it binds large fragments too weakly. A star marks what is adsorbed. Each fragment is alone in its cell on a clean face, where a film that grows is crowded and rough. Energies are electronic, with no zero-point energy unless they say so. The slab is Hf40N40, with its lowest 40 atoms held, in a cell of 1.03 nm² by 25 Å, with a dipole correction. Its k-mesh is 2×2 shifted for structures and 3×3 for energies, which are extrapolated from a Gaussian smearing of 0.2 eV. Each energy had a search for lower electronic states. rev-vdW-DF2's also tested for a magnet, and the other methods have spin only where it found one. Free molecules and solids were relaxed in rev-vdW-DF2 too, in cells and meshes of their own, and each method has one cutoff for them and the slab. Atoms count as bonded within 1.22 times the sum of their covalent radii plus 0.1 Å, and hollows of different stacking aren't told apart. Wavenumbers are with the slab held still, so by the reduced mass the stretch of a bond to one of its atoms is too low, by up to about half where that atom is much the lighter.", "search": "The learned potential PET-MAD relaxed 112 starts, which were made by docking it at random sites. It then tried 64 changes to the lowest. Another learned potential relaxed 144 more starts. DFT relaxed 5 of the proposed structures.", "known_errors": ["Against 9 binding energies of H, O and small molecules on Ru, Rh and Ir, derived from measurements, the mean absolute error was 0.33 eV (29% of the mean size) in rev-vdW-DF2, 0.49 (43%) in r²SCAN+rVV10, 0.33 (29%) in optB88-vdW and 0.29 (25%) in RPBE. In rev-vdW-DF2, all of them were too strong. RPBE's error is mostly that of NH₃ and two alkanes, which it binds too weakly or not at all. In rev-vdW-DF2, 7 differences between them of over 0.2 eV (0.61 on average) were 25% off, and 100% had the right sign. So rev-vdW-DF2 missed our pass mark (0.2 eV and 25%, with differences under 50% off and 85% right in sign). Trends between faces are barely tested. No measured case had a halogen, a precursor or a large ligand, or was on Mo or a compound.", "In all 26 whole reactions that were checked against tabulated enthalpies (of metal halides, carbonyls and RuO₄), all four methods put the way from the gaseous precursor to the film too far uphill, by a mean 1.6 to 1.9 eV a molecule (47% to 57% of the mean size). Their spread doesn't show this error, and how it's shared among the steps is unknown.", "A random 75 early fragments were searched again, about three times as hard and from another seed. In rev-vdW-DF2 that found a state over 0.1 eV lower (3% of a mean formation energy) in 6 of them, by at most 0.8 eV. The larger ones among them had had about 50 to 65 starts on PET-MAD, where later ones have 112."], "first_starts_that_became_something_else_on_PET-MAD": {"HfNI2* + H*": 75, "Hf(NH)I2*": 6, "HfHNI2*": 2, "HfNI* + HI*": 1, "others": 1}, "formation_energy_eV": {"reaction": "Hf(solid) + 2 HI(g) + NH3(g) → Hf(HI)NI* + 2 H2(g)", "rev-vdW-DF2": -3.25, "r²SCAN+rVV10": -3.75, "optB88-vdW": -3.65, "RPBE": -2.12, "range": "1.63 eV, 51% of their mean size (0.50 eV without RPBE)", "signs": "agree"}, "in_rev-vdW-DF2": {"bonded": "Hf to 4 Hf and 1 N; I to 1 Hf (×2); N to 1 Hf", "bonds_to_the_slab_Å": {"Hf1–N(s)": [2.18], "Hf1–Hf(s)": [3.0, 3.17, 3.35, 3.42], "I2–Hf(s)": [3.51], "I4–Hf(s)": [3.05], "N5–Hf(s)": [1.99]}, "own_bonds_Å": {"Hf1–I2": 2.84, "I2–H3": 1.86, "Hf1–I4": 2.88, "Hf1–N5": 1.87}, "bader_charge_e": -0.82, "bader_charges_e": {"Hf1": 1.64, "I2": -0.28, "H3": -0.18, "I4": -0.62, "N5": -1.38}, "work_function_eV": {"clean": 2.87, "with_it": 4.07}, "d_band_centre_of_the_bonded_atoms_when_clean_eV": 1.44, "largest_move_of_a_slab_atom_Å": 0.33, "wavenumbers_cm-1": "19 32 33 49 76 95 108 153 159 219 273 385 596 760 1128", "poses_and_their_eV_above_it_on_the_structures_mesh": [["Hf to 4 Hf and 1 N; I to 1 Hf (×2); N to 1 Hf", 0.0], ["Hf to 4 Hf and 1 N; I to 1 Hf (×2); N to 1 Hf", 0.12], ["Hf to 4 Hf and 1 N; I to 1 Hf; N to 1 Hf", 0.25]], "structure_Å": "Hf1 0.00 0.00 2.22; I2 -1.75 -1.90 3.42; H3 -1.83 -1.98 5.28; I4 0.71 2.69 2.96; N5 1.69 -0.80 2.15; Hf(s) -2.18 1.21 -0.11; Hf(s) -1.16 -1.90 -0.04; Hf(s) 0.93 2.27 -0.06; Hf(s) 2.00 -0.89 0.18; N(s) -0.08 0.18 0.06"}, "run_times": ["a search for a fragment's poses with the learned potential PET-MAD (85 atoms): 625 s on 16 vCPUs (Intel Xeon).", "relaxations with a learned potential, and not DFT (85 atoms): 25 s on one shared H100.", "rev-vdW-DF2 relaxation of a slab, 6 runs (80 to 85 atoms): 41 to 787 s each on 16 vCPUs (AMD EPYC, Intel Xeon).", "rev-vdW-DF2 single point on a slab, with a search for lower electronic states, 3 runs (80 to 85 atoms): 50 to 641 s each on 16 vCPUs (AMD EPYC, Intel Xeon).", "r²SCAN+rVV10 single point on a slab, with a search for lower electronic states, 2 runs (80 to 85 atoms): 185 to 215 s each on 16 vCPUs (AMD EPYC).", "optB88-vdW single point on a slab, with a search for lower electronic states, 2 runs (80 to 85 atoms): 68 to 120 s each on 16 vCPUs (AMD EPYC).", "RPBE single point on a slab, with a search for lower electronic states, 2 runs (80 to 85 atoms): 60 to 95 s each on 16 vCPUs (AMD EPYC).", "rev-vdW-DF2 force constants of an adsorbate by finite differences in the DFT code (85 atoms): 969 s on 16 vCPUs (Intel Xeon)."]}